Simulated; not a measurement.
{"formula": "SrRh(PO4)2", "space_group": "C2/m", "property": "band gap", "method": {"name": "HSE06, without phonons or spin–orbit coupling", "program": "dft", "known_error": "In our one test on a magnet of a 4d or 5d metal HSE06's gap was about 2 eV wider than the measured one, and in 44 magnetic insulators of 3d metals it missed by 0.7 eV on average."}, "notes": ["Whether the gap is direct is judged in the zone of the magnetic cell, which is twice as large as the crystal's primitive cell and folds its bands.", "An atomic sphere holds only a third to three quarters of a 4d or 5d ion's spin.", "The remaining notes are on the crystal's structure and ground state.", "r²SCAN can choose the wrong magnetic order, or give one to a crystal that really has none."], "caution": "Some of these results are doubtful; see the notes after them.", "values": {"band_gap_eV": 1.58, "gap_type": "direct", "least_direct_gap_eV": 1.58, "sizes_of_the_largest_moments_within_atomic_spheres_μB": {"Rh": 0.51}}, "structure": {"cell": {"a": 7.87, "b": 5.214, "c": 7.436, "beta": 94.79}, "sites": [["Sr", "2a", 0, 0, 0], ["Rh", "2c", 0, 0, 0.5], ["P", "4i", 0.3722, 0, 0.712], ["O", "4i", 0.2444, 0, 0.5418], ["O", "4i", 0.3039, 0, 0.8953], ["O", "8j", 0.0162, 0.2555, 0.3007]], "relaxed_in": "r²SCAN", "starting_structure": "a calculated one from the Alexandria database"}, "ground_state": {"method": "r²SCAN", "program": "dft", "energy_above_hull_meV_per_atom": 28, "band_gap_eV": 0.2, "magnetic_order": "antiferromagnetic"}, "notes_on_the_results": {"notes": ["HSE06 can hold up moments and open a false gap in a compound of a 4d or 5d metal that is really a metal, as many ruthenates and molybdates are.", "The remaining notes are on the crystal's structure and ground state.", "The ground state leaves out spin–orbit coupling, which is strong on Rh, and can change or remove the moments, and with them the order and any gap."]}, "run_times": {"this_property": ["HSE06 single point with band energies, 2 runs (24 atoms, 36 k-points, spin-polarised): 75 s (bands at 4 k-points) and 75 s (bands at 7 k-points) on 16 vCPUs (AMD EPYC)."]}}